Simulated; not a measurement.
{"formula": "SrZnOS", "space_group": "Cmc2_1", "property": "refractive index and optical absorption", "method": {"name": "r²SCAN by independent particles, moved to HSE06's gap, without excitons, local fields, phonons or spin–orbit coupling", "program": "dft", "known_error": "In our tests on 54 crystals with direct gaps over 1.2 eV, it missed the refractive index measured below the gap by 3% on average, while Abbe numbers were about a quarter too high, and absorption near the edge was often only half the measured."}, "notes": ["The onsets share the error of HSE06's gap. In our tests on 150 semiconductors to which it gave 1 to 4 eV, HSE06 missed the measured gap by 0.3 eV on average, and was up to about 1 eV too narrow in ionic ones.", "The remaining notes are on the crystal's structure and ground state.", "The gap in r²SCAN is typically 20 to 30% too narrow, by our tests."], "values": {"refractive_index_at_long_wavelengths": 2.03, "electronic_permittivity": 4.13, "refractive_index_at_589_nm": 2.1, "refractive_index_at_589_nm_by_polarisation": {"along a": 2.19, "along b": 2.06, "along c": 2.04}, "birefringence_at_long_wavelengths": 0.126, "birefringence_at_589_nm": 0.148, "abbe_number": 23, "onset_of_direct_absorption_at_1_per_μm_eV": 3.83, "onset_above_band_gap_eV": 0.03, "onset_of_direct_absorption_at_10_per_μm_eV": 4.75, "direct_absorption_at_589_nm_per_μm": 0, "efficiency_of_an_ideal_solar_cell_0.5_μm_thick_by_direct_absorption_percent": 0.2}, "structure": {"cell": {"a": 3.917, "b": 13.339, "c": 5.969}, "sites": [["Sr", "4a", 0, 0.1511, 0], ["Zn", "4a", 0, 0.4325, 0.076], ["O", "4a", 0, 0.4454, 0.4052], ["S", "4a", 0, 0.1664, 0.4978]], "relaxed_in": "r²SCAN", "starting_structure": "a calculated one from the Open Quantum Materials Database"}, "ground_state": {"method": "r²SCAN", "program": "dft", "energy_above_hull_meV_per_atom": 9, "magnetic_order": "none"}, "notes_on_the_results": {"notes": ["Every transition is moved up by 0.71 eV, which makes the least direct gap 3.80 eV, as in HSE06. That is also its band gap.", "The transition across r²SCAN's least direct gap, at Γ, is allowed: its Kane energy 2|p|²/m is 5.90 eV, as a mean over polarisations (10 along a, 7.4 along b and 0.00 along c). That is summed over the 2 transitions within about 0.03 eV of the lowest. Another strong transition lies only 0.11 eV higher, and isn't counted.", "Some polarisation reaches 1 per μm at 3.81 eV, and at 3.94 eV all of them do, a spread of 0.12 eV. By axis, it is first reached at 3.81 eV along a, 3.83 eV along b and 3.94 eV along c.", "Up to 11 eV, the mean ε₂, smoothed by 0.1 eV, has peaks of 5.6 at 5.9 eV and 6.2 at 7.8 eV.", "The remaining notes are on the crystal's structure and ground state.", "The crystal lies 9 meV per atom above another structure of this formula, one from OQMD in space group P6_3mc."]}, "run_times": {"this_property": ["HSE06 single point (8 atoms, 48 k-points): 10 s on 16 vCPUs (AMD EPYC).", "r²SCAN single point with independent-particle optics (8 atoms, 144 k-points, 75 bands, k·p interpolation between the k-points): 42 s on 4 vCPUs (AMD EPYC).", "r²SCAN single point with independent-particle optics (8 atoms, 144 k-points, 1 k-point for the optics, 25 empty bands): 15 s on 4 vCPUs (AMD EPYC).", "Together these used 6.5 vCPU-minutes."]}}